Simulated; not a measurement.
{"step": "Al(CH3O)Cl2* → Al(CH3O)Cl* + Cl*", "face": "Al₃Ta(110)", "about": "Part of a network of reactions for the thermal atomic layer deposition of Al3Ta on itself. The slab was cut from the crystal at rev-vdW-DF2's lattice (a = 3.846, c = 8.550 Å), and is 8.1 Å thick, with its lowest 57% of atoms held and Al outermost. In rev-vdW-DF2 it had the lowest surface energy of 23 endings of 9 low-index faces that aren't polar, each in its smallest cell, at chemical potentials midway between those of the film's equilibria with its two neighbouring solids. In rev-vdW-DF2's tests of this slab with Cl, CO and an adatom, a finer k-mesh than the energies' moved an energy of adsorption by up to 0.01 eV (0.7%), a wider cell (where the site was the same) by 0.01 eV (0.6%), and more held layers by 0.04 eV (2.3%), where the percentages are of those energies' mean size.", "method": "Plane-wave PAW DFT in our DFT code. rev-vdW-DF2 made the structures and vibrations, from starts that learned potentials proposed, and r²SCAN+rVV10, optB88-vdW and RPBE are single points on those structures. optB88-vdW is close kin to rev-vdW-DF2, so their agreement shows little, and RPBE has no dispersion, so it binds large fragments too weakly. A star marks what is adsorbed. Each fragment is alone in its cell on a clean face, where a film that grows is crowded and rough. Energies are electronic, with no zero-point energy unless they say so. The slab is Al66Ta18, with its lowest 48 atoms held, in a cell of 1.40 nm² by 25 Å, with a dipole correction. Its k-mesh is 2×2 shifted for structures and 3×3 for energies, which are extrapolated from a Gaussian smearing of 0.2 eV. Each energy had a search for lower electronic states. rev-vdW-DF2's also tested for a magnet, and the other methods have spin only where it found one. Wavenumbers are with the slab held still, so by the reduced mass the stretch of a bond to one of its atoms is too low, by up to about half where that atom is much the lighter. Reactants and products are each at their lowest found, and apart, from runs that aren't among those timed here. Free molecules and solids were relaxed in rev-vdW-DF2 too, in cells and meshes of their own, and each method has one cutoff for them and the slab. Atoms count as bonded within 1.22 times the sum of their covalent radii plus 0.1 Å, and hollows of different stacking aren't told apart.", "search": "The learned potential PET-MAD began 18 scans and 40 guesses with the bonds half made, and refined the lowest, which it also tried at 24 other places. Another learned potential climbed from 32 copies of the lowest tops. DFT tried 4 of the lowest paths, and a lower one may exist. Moves between sites and conformers are taken to be faster than the step. One calculator jumped between all these structures, which is the likely cause of any warning on its trajectory's energy.", "known_errors": ["Against 15 barriers of small molecules on Ru, Rh, Ir and NiAl, derived from measurements (three are those of functionals that match molecular beams, one of them RPBE), the mean absolute error was 0.41 eV (46% of the mean size) in rev-vdW-DF2, 0.50 (55%) in r²SCAN+rVV10, 0.35 (39%) in optB88-vdW and 0.16 (18%) in RPBE. On average rev-vdW-DF2 put the 7 from the gas 0.56 eV (77%) too low, the 5 splittings on the surface 0.29 eV (31%) too low and the 3 recombinations 0.28 eV (22%) too high. In rev-vdW-DF2, 29 differences between them of over 0.2 eV (0.87 on average) were 58% off, and 86% had the right sign. So rev-vdW-DF2 missed our pass mark (0.2 eV and 25%, with differences under 50% off and 85% right in sign). RPBE met it. Trends between faces are barely tested. No measured case had a halogen, a precursor or a large ligand, or was on Mo or a silicide.", "In all 26 whole reactions that were checked against tabulated enthalpies (of metal halides, carbonyls and RuO₄), all four methods put the way from the gaseous precursor to the film too far uphill, by a mean 1.6 to 1.9 eV a molecule (47% to 57% of the mean size). Their spread doesn't show this error, and how it's shared among the steps is unknown.", "A random 162 steps were searched again on PET-MAD alone, about three times as hard and from another seed. In rev-vdW-DF2 its top was over 0.1 eV lower (about 14% of a typical barrier) in 24, and that much higher in 11. Only 10 of the lower ones were converged saddles that lead to the products, and those were at most 0.5 eV lower.", "As a test of the program alone, VASP made r²SCAN+rVV10 single points on the same structures for 1099 steps of smaller fragments without spin. Its barriers differed from our DFT code's by a mean 0.004 eV (0.6% of their mean size), and by at most 0.03."], "outcome": "The top is a saddle that was converged on DFT's forces, with a negative curvature along its mode. DFT relaxations from its two sides gave the structures before and after it. Those could stop at 0.05 eV/Å, so either may be a shelf and no true minimum.", "top_above_the_reactants_eV": {"rev-vdW-DF2": 0.57, "r²SCAN+rVV10": 0.66, "optB88-vdW": 0.56, "RPBE": 0.45, "range": "0.21 eV, 38% of their mean size (0.10 eV without RPBE)"}, "top_above_the_free_molecule_eV": {"rev-vdW-DF2": -2.26, "r²SCAN+rVV10": -2.36, "optB88-vdW": -2.28, "RPBE": -1.4, "range": "0.96 eV, 46% of their mean size (0.10 eV without RPBE)", "signs": "agree"}, "reaction_energy_eV": {"rev-vdW-DF2": 0.58, "r²SCAN+rVV10": 0.65, "optB88-vdW": 0.6, "RPBE": 0.47, "range": "0.18 eV, 31% of their mean size (0.07 eV without RPBE)", "signs": "agree"}, "rates": {"about": "By transition-state theory, at kT/h over the highest in free energy of the top and the two sides, with no tunnelling, diffusion or count of equivalent paths. Where two fragments meet, a constant is per site, and is to be multiplied by both coverages. The adsorbate's atoms vibrate harmonically on a rigid slab, with imaginary modes and those under 50 cm⁻¹ raised to that, which understates the entropy of what is loosely bound.", "°C": [200, 300, 400], "forward": {"rev-vdW-DF2_zero_point_change_to_the_top_eV": -0.01, "rev-vdW-DF2_prefactor_over_the_top_at_300_°C_per_s": "8.9e+12", "log10_rate_constant_per_s": {"rev-vdW-DF2": [7.0, 8.0, 8.8], "r²SCAN+rVV10": [6.1, 7.3, 8.2], "optB88-vdW": [7.1, 8.1, 8.9], "RPBE": [8.2, 9.1, 9.7], "range": [2.1, 1.8, 1.5], "range_without_RPBE": [1.0, 0.8, 0.7]}}, "backward": {"rev-vdW-DF2_zero_point_change_to_the_top_eV": 0.0, "rev-vdW-DF2_prefactor_over_the_top_at_300_°C_per_s": "3.9e+12", "log10_rate_constant_per_s": {"rev-vdW-DF2": [12.7, 12.7, 12.7], "r²SCAN+rVV10": [12.6, 12.6, 12.6], "optB88-vdW": [13.0, 13.0, 12.9], "RPBE": [12.8, 12.8, 12.7], "range": [0.4, 0.4, 0.3], "range_without_RPBE": [0.4, 0.4, 0.3]}}, "from_the_gas": {"about": "Of an ideal gas that is trapped at every collision, and then either leaves or takes this step, on 15 sites a nm².", "collisions_per_site_and_s_at_10_Pa": [7100.0, 6500.0, 6000.0], "log10_chance_per_collision": {"rev-vdW-DF2": [0.0, 0.0, 0.0], "r²SCAN+rVV10": [0.0, 0.0, 0.0], "optB88-vdW": [0.0, 0.0, 0.0], "RPBE": [0.0, 0.0, 0.0], "range": [0.0, 0.0, 0.0], "range_without_RPBE": [0.0, 0.0, 0.0]}}}, "in_rev-vdW-DF2": {"apart": {"Al(CH3O)Cl2*": "Al to 4 Al and 1 Ta; O to 1 Al; Cl to 1 Al", "Al(CH3O)Cl*": "Al to 4 Al and 1 Ta; O to 1 Al", "Cl*": "Cl to 2 Al"}, "along_the_path": {"before": {"eV_against_the_top_on_the_structures_mesh": -0.56, "parting_Al1–Cl8_Å": 2.17, "bonded": "Al to 4 Al and 1 Ta; O to 1 Al; Cl to 1 Al"}, "top": {"eV_against_the_top_on_the_structures_mesh": 0.0, "parting_Al1–Cl8_Å": 4.23, "bonded": "Al to 4 Al and 1 Ta; O to 1 Al; Cl to 1 Al"}, "after": {"eV_against_the_top_on_the_structures_mesh": 0.0, "parting_Al1–Cl8_Å": 4.82, "bonded": "Al to 4 Al and 1 Ta; O to 1 Al; Cl to 1 Al"}}, "at_the_top": {"bonds_to_the_slab_Å": {"Al1–Ta(s)": [2.64], "Al1–Al(s)": [2.79, 2.97, 3.0, 3.12], "O6–Al(s)": [1.9], "Cl8–Al(s)": [2.21]}, "own_bonds_Å": {"C2–H3": 1.1, "C2–H4": 1.1, "C2–H5": 1.1, "Al1–O6": 1.84, "C2–O6": 1.45, "Al1–Cl7": 2.13}, "bader_charge_e": -1.18, "bader_charges_e": {"Al1": 1.39, "C2": 0.45, "H3": 0.04, "H4": 0.04, "H5": 0.02, "O6": -1.47, "Cl7": -0.81, "Cl8": -0.83}, "work_function_eV": {"clean": 4.01, "with_it": 4.31}, "d_band_centre_of_the_bonded_atoms_when_clean_eV": 0.47, "largest_move_of_a_slab_atom_Å": 0.21, "wavenumbers_cm-1": "61i 12i 38 50 63 65 111 130 168 189 212 269 404 485 532 990 1132 1153 1422 1435 1446 2944 3023 3035", "structure_Å": "Al1 0.00 0.00 1.42; C2 -1.55 -1.94 3.14; H3 -0.76 -2.42 3.72; H4 -1.95 -1.09 3.70; H5 -2.35 -2.66 2.92; O6 -1.00 -1.47 1.89; Cl7 0.54 0.98 3.24; Cl8 3.72 -1.78 2.36; Ta(s) 0.15 0.12 -1.21; Al(s) 1.52 -2.05 -0.10; Al(s) -1.26 2.31 -0.02; Al(s) -1.32 -2.08 0.11; Al(s) 1.53 2.31 -0.02; Al(s) 4.21 -1.99 0.21"}}, "notes": ["No barrier was sought between the gas and its adsorbed state.", "In optB88-vdW the top lies below the reactants or the products, so the barrier is only the rise to the higher of those."], "run_times": ["a search for a fragment's poses with the learned potential PET-MAD (92 atoms): 698 s on 16 vCPUs (Intel Xeon).", "a search for a step's saddles with the learned potential PET-MAD (92 atoms): 720 s on 16 vCPUs (Intel Xeon).", "rev-vdW-DF2 search for a saddle and its ends in our DFT code, with the learned potential PET-MAD choosing the steps, 2 runs (92 atoms): 584 to 1,076 s each on 16 vCPUs (AMD EPYC).", "rev-vdW-DF2 relaxation of a slab in our DFT code (84 atoms): 35 s on 16 vCPUs (AMD EPYC).", "rev-vdW-DF2 single point on a slab in our DFT code, with a search for lower electronic states, 3 runs (84 to 92 atoms): 18 to 391 s each on 16 vCPUs (AMD EPYC, Intel Xeon).", "r²SCAN+rVV10 single point on a slab in our DFT code, with a search for lower electronic states, 2 runs (84 to 92 atoms): 126 to 137 s each on 16 vCPUs (AMD EPYC).", "optB88-vdW single point on a slab in our DFT code, with a search for lower electronic states, 2 runs (84 to 92 atoms): 29 to 50 s each on 16 vCPUs (AMD EPYC).", "RPBE single point on a slab in our DFT code, with a search for lower electronic states, 2 runs (84 to 92 atoms): 28 to 40 s each on 16 vCPUs (AMD EPYC).", "searches for saddles and their ends with a learned potential, and not DFT (92 atoms): 9 s on one shared H100.", "rev-vdW-DF2 force constants of an adsorbate by finite differences in our DFT code, 2 runs (92 atoms): 427 to 475 s each on 16 vCPUs (AMD EPYC)."]}